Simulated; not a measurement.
{"formula": "NaHF2", "space_group": "R-3m", "property": "Seebeck coefficient against doping and temperature", "of": {"carriers": "holes"}, "method": {"name": "Boltzmann equation at a constant relaxation time, on HSE06's bands with spin–orbit coupling", "program": "The DFT code and BoltzTraP2 26.3.1", "known_error": "In our only tests with gaps over 1 eV in r²SCAN, on three oxides and TiCoSb, whose gaps reach 2.2 eV, it fell short of all 14 measured coefficients, typically by a third. Our tests had bands that were fitted to HSE06's levels at fewer k-points."}, "notes": ["Each mass is that of one parabolic band with as many holes and the same conductivity or Seebeck coefficient.", "The values without an axis are for grains of all orientations side by side.", "While one sign of carrier conducts, the coefficient depends on how the relaxation time changes with energy, and not on its length. The second set of values has scattering in proportion to the density of states, which in doped crystals missed measurements by more, nearly always falling short, and sometimes had the wrong sign.", "Doping only moves the Fermi level in the static crystal's bands, which is crude at 10²¹ per cm³. Phonon drag and polarons are left out, and whether the crystal can be so doped or so heated isn't calculated.", "The remaining notes are on the crystal's structure and ground state.", "The gap of a halide in r²SCAN is typically 25 to 35% too narrow, by our tests."], "caution": "Some of these results are doubtful; see the notes after them.", "values": {"net_doping_per_cm3": [1e+18, 1e+19, 1e+20, 1e+21], "seebeck_coefficient_microvolt_per_K": {"300 K": [786, 588, 390, 199], "600 K": [869, 670, 472, 276], "900 K": [915, 716, 518, 321]}, "seebeck_coefficient_with_scattering_by_density_of_states_microvolt_per_K": {"300 K": [743, 545, 346, 148], "600 K": [815, 617, 419, 222], "900 K": [868, 670, 471, 274]}, "seebeck_coefficient_by_axis_microvolt_per_K": {"a": {"300 K": [833, 635, 437, 246], "600 K": [918, 720, 522, 325], "900 K": [958, 759, 561, 363]}, "c": {"300 K": [781, 583, 385, 193], "600 K": [860, 661, 463, 266], "900 K": [905, 706, 508, 310]}}, "conductivity_over_relaxation_time_1e18_per_ohm_m_s": {"300 K": [0.0095, 0.095, 0.95, 9.1], "600 K": [0.0064, 0.064, 0.64, 6.2], "900 K": [0.0044, 0.044, 0.44, 4.3]}, "conductivity_over_relaxation_time_by_axis_1e18_per_ohm_m_s": {"a": {"300 K": [0.0015, 0.015, 0.15, 1.6], "600 K": [0.0015, 0.015, 0.15, 1.5], "900 K": [0.0013, 0.013, 0.13, 1.3]}, "c": {"300 K": [0.026, 0.26, 2.5, 24], "600 K": [0.016, 0.16, 1.6, 15], "900 K": [0.011, 0.11, 1.1, 10]}}, "fermi_level_below_the_valence_band_top_eV": {"300 K": [-0.18, -0.12, -0.06, 0.01], "600 K": [-0.42, -0.3, -0.18, -0.06], "900 K": [-0.69, -0.51, -0.33, -0.15]}, "conductivity_mass_in_electron_masses": {"300 K": [3.0, 3.0, 3.0, 3.1], "600 K": [4.4, 4.4, 4.4, 4.6], "900 K": [6.4, 6.4, 6.4, 6.6]}, "seebeck_mass_in_electron_masses": {"300 K": [9.7, 9.7, 9.7, 9.5], "600 K": [9.1, 9.1, 9.1, 9.0], "900 K": [8.7, 8.7, 8.7, 8.6]}, "highest_power_factor_over_relaxation_time_1e10_W_per_m_K2_s": {"300 K": 36, "600 K": 47, "900 K": 44}, "doping_at_that_power_factor_per_cm3": {"300 K": 1e+21, "600 K": 1e+21, "900 K": 1e+21}, "seebeck_coefficient_at_that_power_factor_microvolt_per_K": {"300 K": 199, "600 K": 276, "900 K": 321}, "gap_of_these_bands_eV": 9.22}, "structure": {"cell": {"a": 3.427, "c": 13.712}, "sites": [["Na", "3a", 0, 0, 0], ["H", "3b", 0, 0, 0.5], ["F", "6c", 0, 0, 0.4172]], "relaxed_in": "r²SCAN", "starting_structure": "a measured one, of the deuterated compound, from the Crystallography Open Database"}, "ground_state": {"method": "r²SCAN", "program": "dft", "energy_above_hull_meV_per_atom": 0, "magnetic_order": "none"}, "notes_on_the_results": {"notes": ["HSE06's levels were calculated at every k-point. A rough fit to them, from r²SCAN's bands, served only to choose the first of those k-points.", "The bands have a gap of 9.22 eV, against a gap of 7.79 eV in r²SCAN with spin–orbit coupling.", "Within 0.3 eV of their top, the valence bands have maxima at Γ (one valley), at the zone-boundary point k = (0, 0, 1.5) (one valley, 0.04 eV lower) and at the zone-boundary point k = (0, 0, 1.5) (one valley, 0.08 eV lower). Here k is in the reciprocal axes of the conventional cell. Valleys with a barrier of under 15 meV between them count as one. Where two bands cross, the interpolation can make the crossing look like a valley.", "The sums count the calculated bands' states within 1.2 eV of the band edges, with BoltzTraP2's limit on the Fermi function's argument (fd._FD_XMAX) set to 60. For the second set, our script finds the mean squared velocity at each energy in bins of 0.005 meV, on up to eight randomly shifted k-meshes.", "BoltzTraP2 interpolated the bands from 185 k-points that symmetry leaves distinct, and misses further points near the edges by about 2 meV. As a check, the sums were repeated with those further points in the interpolation, with other random shifts. That changes the given tables of Seebeck coefficients and conductivities by 1% or less, with a coefficient's size taken as at least 86 μV/K and at most 500.", "The highest power factor is sought among the dopings of 10¹⁷ to 10²¹ per cm³ that give the coefficient the carriers' own sign, and leave the Fermi level within 0.5 eV of the gap. At 300, 600 and 900 K it is still rising at one of those limits."]}, "run_times": {"this_property": ["r²SCAN+SOC single point with band energies, 6 runs (4 atoms, 196 k-points): from 5 s (bands at 3 k-points) to 9 s (bands at 67 k-points) on 4 vCPUs, summing to 41 s.", "Gaussian-process model of a hybrid's correction to the bands, 4 runs: 1 to 2 s each on 4 vCPUs (AMD EPYC), summing to 5 s.", "HSE06+SOC single point with band energies, 3 runs (4 atoms, 108 k-points, light settings): from 13 s to 17 s (both of those: bands at 20 k-points) on 16 vCPUs (AMD EPYC), summing to 47 s.", "HSE06+SOC single point with band energies (4 atoms, 108 k-points, bands at 264 k-points, light settings): 2.5 min on 16 vCPUs (Intel Xeon).", "BoltzTraP2, band interpolation and Boltzmann transport, 2 runs (4 atoms, 6 bands): 23 s (185 irreducible k-points) and 28 s (213 irreducible k-points) on 4 vCPUs (AMD EPYC).", "BoltzTraP2, band interpolation and search for valleys (4 atoms, 6 bands, 185 irreducible k-points): 8 s on 4 vCPUs (AMD EPYC).", "Together these used 60 vCPU-minutes."]}}